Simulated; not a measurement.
{"formula": "C18H18N2O6", "space_group": "P-1", "property": "effective masses", "method": {"name": "r²SCAN+rVV10 without spin–orbit coupling or phonons, as the bare bands' conductivity masses, averaged over each edge's carriers at 300 K", "program": "The DFT code and BoltzTraP2 26.3.1"}, "notes": ["A carrier's mass is the harmonic mean over directions.", "The distance to the next band is the least at one k-point, among the states within 0.1 eV of the edge.", "A density-of-states mass gives the effective density of states at 300 K, and can lie under the conductivity mass where a band isn't parabolic.", "Values are capped at 50 mₑ. A heavier mass is only rough, and the interpolation's noise can make it far too light.", "Coordinates of k are in the reciprocal axes of the conventional cell.", "The remaining notes are on the crystal's structure and ground state.", "In a crystal of molecules, the gap in r²SCAN+rVV10 was typically 35 to 45% narrower than by G₀W₀ in our tests."], "caution": "Some of these results are doubtful; see the notes after them.", "values": {"electron_mass_mₑ": 2.8, "electron_masses_by_direction_mₑ": {"at 3° from a": 1.0, "at 5° from the normal to the ac plane": 9.6, "at 2° from the normal to the ab plane": "over 50"}, "electron_density_of_states_mass_mₑ": 3.7, "effective_density_of_conduction_states_at_300_K_per_cm3": 1.8e+20, "conduction_bottom_at": "Γ", "distance_to_the_next_conduction_band_eV": 0.13, "hole_mass_mₑ": 13, "hole_masses_by_direction_mₑ": {"at 4° from b": 5.4, "at 20° from the normal to the bc plane": 25, "at 6° from [10−1]": "over 50"}, "hole_density_of_states_mass_mₑ": 8.5, "effective_density_of_valence_states_at_300_K_per_cm3": 6.3e+20, "valence_top_at": "zone-boundary point k = (0, 0, 0.5)", "distance_to_the_next_valence_band_eV": 0.02}, "structure": {"cell": {"a": 3.672, "b": 8.564, "c": 12.745, "alpha": 86.95, "beta": 89.36, "gamma": 82.51}, "sites": [["C", "2i", 0.0605, 0.2682, 0.2617], ["C", "2i", 0.0833, 0.4166, 0.7923], ["C", "2i", 0.14, 0.3831, 0.3273], ["C", "2i", 0.1055, 0.6841, 0.8348], ["C", "2i", 0.1738, 0.5234, 0.8624], ["C", "2i", 0.1508, 0.972, 0.8745], ["C", "2i", 0.2237, 0.8008, 0.9072], ["C", "2i", 0.3394, 0.841, 0.4173], ["C", "2i", 0.4205, 0.9346, 0.5069], ["H", "2i", 0.1276, 0.1444, 0.286], ["H", "2i", 0.1435, -0.0107, 0.1334], ["H", "2i", 0.1349, 0.2905, 0.8098], ["H", "2i", 0.1599, 0.6441, 0.3821], ["H", "2i", 0.2634, 0.3533, 0.4039], ["H", "2i", 0.3016, 0.4813, 0.9365], ["H", "2i", 0.2649, 0.042, 0.9316], ["H", "2i", 0.2692, 0.9951, 0.7969], ["H", "2i", 0.3468, 0.8929, 0.5852], ["O", "2i", 0.2224, 0.7076, 0.4483], ["O", "2i", 0.3771, 0.8854, 0.3254], ["O", "2i", 0.3837, 0.7535, 0.9885], ["N", "2i", 0.0669, 0.5369, 0.3011]], "relaxed_in": "r²SCAN+rVV10", "starting_structure": "a measured one from the Crystallography Open Database"}, "ground_state": {"method": "r²SCAN+rVV10", "program": "dft", "energy_above_hull_meV_per_atom": 214, "magnetic_order": "none"}, "notes_on_the_results": {"notes": ["The conduction band comes within 0.02 eV of its bottom at the zone-boundary point k = (0, 0, 0.5) too.", "Electrons, whose edge lies at Γ: 1.02 mₑ at 3° from a, 9.60 at 5° from the normal to the ac plane and 190 at 2° from the normal to the ab plane, with a harmonic mean of 2.76. Their band comes within 0.02 eV of that edge at the zone-boundary point k = (0, 0, 0.5), where the gap counts as direct. Their density-of-states mass, with all bands and valleys, is 3.72 mₑ. At the edge's own wavevector, the next band lies 0.24 eV higher. Among the states within 0.1 eV of the edge, that vertical distance falls to about 0.13 eV.", "Holes, whose edge lies at the zone-boundary point k = (0, 0, 0.5): 5.42 mₑ at 4° from b, 25.3 at 20° from the normal to the bc plane and 64 at 6° from [10−1], with a harmonic mean of 12.5. Their density-of-states mass, with all bands and valleys, is 8.54 mₑ. At the edge's own wavevector, the next band lies 0.21 eV lower. Among the states within 0.1 eV of the edge, that vertical distance falls to about 0.02 eV.", "HSE06 puts the valence top at Γ, so the holes' masses may differ from these.", "The remaining notes are on the crystal's structure and ground state.", "Its volume ends 10% smaller than in the measured structure from which it began. The calculation leaves out thermal and zero-point expansion."], "on_the_method": {"known_error": "We have no test on crystals of molecules or on bands as narrow as its holes', whose masses depend strongly on the functional, and whose real carriers often hop as small polarons."}}, "run_times": {"this_property": ["r²SCAN+rVV10 single point with band energies, 5 runs (44 atoms, 24 k-points): from 19 s (bands at 74 k-points) to 54 s (bands at 259 k-points) on 16 vCPUs (Intel Xeon), summing to 3.7 min.", "BoltzTraP2, band interpolation and Boltzmann transport (44 atoms, 8 bands, 590 irreducible k-points): 8 s on 4 vCPUs (AMD EPYC).", "Together these used 60 vCPU-minutes."]}}